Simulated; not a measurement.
{"material": "amorphous ZnSnO₃", "defect": "electrons trapped by the film itself, singly and as a closed-shell pair", "method": "These results are calculated by density functional theory, in the hybrid HSE06 unless a key names another functional. The film is modelled by 6 periodic cells, with no surface, which were chosen from 8 for a low energy and a wide gap. First the learned potential PET-MAD-S 1.6 quenched them from the melt at about 60 K/ps, with springs to keep hot anions from pairing. r²SCAN then aged each by keeping whichever of over 100 local disturbances lowered it, and r²SCAN+rVV10 relaxed it to zero stress. Plain r²SCAN then relaxed its atoms once more. Each site is one cell, with the deepest trap that was found in it at each charge. A pair can lie elsewhere than a single carrier, or switch several bonds, so U needn't be one trap's. Our plane-wave PAW DFT code relaxed each charge at fixed volume and spin, first in r²SCAN (500 eV) from distorted starts and from the neighbouring charges' structures, and then in HSE06 (450 eV) from the best of those, at the k-point (¼, ¼, ¼), with Γ too for the band edges. Spin–orbit coupling and zero-point motion are left out. Charged cells have Kumagai and Oba's correction, and vertical levels that of Gake et al., both in our own code, with the film's dielectric constants from perturbation theory in r²SCAN, at Γ in one to three of its cells.", "known_error": "In our tests, mostly on vacancies, H and main-group guests in oxides and nitrides, a site's thermodynamic level in HSE06 moved by 0.05 eV in VASP at the same structures (root mean square), by 0.2 in a cell four times as large, and by 0.2 with 60% more starts, which moved a mean of six sites by 0.1. Most hardly moved, and a few by 1 eV or more. Those starts moved HSE06's vertical levels by 0.4 eV, and formation energies in both HSE06 and r²SCAN by 0.2, apart from two sites in Si₃N₄. Where we compared them, HSE06's gaps of such cells lay from about 1.5 eV under measured ones (SiO₂ and AlN) to about 1 over (Nb₂O₅), so whether a level near an edge is in a real film's gap isn't settled.", "check_against_measurements": "In HSE06, eleven vertical levels in amorphous oxides were 0.9 eV from measured absorption, photoemission and detrapping energies (root mean square), which misses our bar of 0.6, though an absorption also has the attraction that these leave out. The error in a change was 1.2 eV, against 2.1 for predicting none. HSE06's thermodynamic levels in two silicate glasses failed against redox potentials in melts: under 80% of pairs were in order, and changes were worse than predicting none. A melt compensates each charge and these cells don't, and the errors follow the defect's charge, by about 1 eV for each unit.", "definitions": "A level is the Fermi level at which two relaxed charges are equal in energy, whatever barrier lies between them. A vertical level keeps the atoms of its first charge, and has no attraction between electron and hole. Each method's edges are its own highest filled and lowest empty levels of the same cell with nothing added. They can be tail states, and they and the film's own traps can lie on the miscoordinated atoms that a fast quench leaves. U is the level at which a charge gains an electron less that at which it loses one. A carrier counts as spread if under about half of it lies in a sphere of 15 atoms' volume. So small a cell can't hold a shallow, hydrogen-like state. A state with no unpaired electron is spin-restricted. Each method has its own state of each charge, which is the lowest that it found, except that one with a spread carrier has to be 0.7 eV lower to count. Charges that weren't tried can be lower, as the film itself can trap further carriers. A bond is any contact within 0.45 Å of the covalent radii's sum that no third atom bridges at over 80°. An atom's spin or share is that in its Voronoi cell.", "charges_tried": ["0", "−1", "−2"], "site": "4 of 6", "the_host_cells_atoms_by_number_of_bonds_in_r2scan": {"O": {"2": 1, "3": 41, "4": 21}, "Sn": {"5": 6, "6": 15}, "Zn": {"3": 2, "4": 13, "5": 5, "6": 1}}, "structure_before_relaxing_made_from_the_r2scan_host": {"lattice_angstrom": [[10.878, 0.006, -0.156], [0.005, 10.866, -0.196], [-0.155, -0.196, 11.021]], "positions_angstrom": {"O1": [0.79, 6.66, 10.83], "O2": [1.73, 5.79, 3.19], "O3": [7.21, 0.14, 10.57], "O4": [5.81, 7.88, 1.13], "O5": [3.27, 4.72, 0.95], "O6": [8.1, 3.41, 1.06], "O7": [7.41, 4.2, 3.84], "O8": [0.83, 9.95, 6.44], "O9": [6.06, 5.36, 0.5], "O10": [10.7, 8.04, 2.7], "O11": [5.82, 1.5, 4.81], "O12": [10.4, 9.46, -0.04], "O13": [7.5, 3.48, 9.47], "O14": [6.75, 4.44, 6.76], "O15": [9.87, 5.52, 4.72], "O16": [2.96, 7.8, 2.01], "O17": [8.99, 9.56, 7.73], "O18": [9.81, 4.6, 7.81], "O19": [7.84, 8.43, 10.53], "O20": [10.19, 10.76, 4.23], "O21": [3.3, 8.38, 7.54], "O22": [1.54, 9.89, 9.2], "O23": [3.86, 0.44, 8.86], "O24": [8.97, 5.85, 9.97], "O25": [3.76, -0.02, 6.11], "O26": [9.73, 0.83, 9.32], "O27": [2.49, 2.2, 0.4], "O28": [3.95, 6.12, 5.53], "O29": [7.35, 7.23, 4.54], "O30": [10.14, 4.3, 2.32], "O31": [4.91, 6.12, 2.88], "O32": [1.84, 1.92, 5.36], "O33": [6.5, 1.12, 7.86], "O34": [8.63, 6.58, 1.6], "O35": [1.5, 3.01, 2.9], "O36": [5.41, 2.82, 1.73], "O37": [4.01, 3.56, 3.97], "O38": [3.8, 2.98, 6.84], "O39": [7.75, 9.29, 2.17], "O40": [5.23, 10.65, 1.62], "O41": [3.5, 1.09, 3.16], "O42": [1.72, 4.1, 8.83], "O43": [4.67, 3.0, 9.84], "O44": [4.52, 8.79, 3.88], "O45": [7.25, 10.03, 5.17], "O46": [1.22, 1.34, 7.93], "O47": [6.4, 6.35, 9.11], "O48": [6.02, 8.67, 7.16], "O49": [8.35, 6.66, 7.02], "O50": [9.0, 1.54, 6.76], "O51": [5.23, 9.17, 9.79], "O52": [10.28, 2.73, 4.35], "O53": [3.89, 5.8, 8.02], "O54": [3.52, 7.13, 10.26], "O55": [10.76, 1.19, 1.8], "O56": [1.66, 10.2, 3.4], "O57": [9.75, 8.15, 5.33], "O58": [1.45, 4.71, 5.99], "O59": [1.88, 7.72, 5.15], "O60": [2.55, 10.08, 0.68], "O61": [0.76, 6.72, 7.92], "O62": [7.9, 1.26, 2.95], "O63": [10.71, 3.93, 10.73], "Sn64": [6.34, 3.48, 0.01], "Sn65": [9.3, 4.96, 0.64], "Sn66": [7.91, 8.45, 6.25], "Sn67": [0.55, 4.47, 4.11], "Sn68": [7.85, 5.16, 8.32], "Sn69": [3.32, 6.93, 3.86], "Sn70": [8.88, 9.98, 9.74], "Sn71": [2.45, 6.61, 6.84], "Sn72": [6.51, 9.68, 0.46], "Sn73": [4.84, 7.52, 8.68], "Sn74": [3.37, 2.98, 2.11], "Sn75": [4.36, 6.45, 0.9], "Sn76": [10.35, 0.28, 7.44], "Sn77": [3.89, 1.79, 5.08], "Sn78": [1.74, 3.07, 7.1], "Sn79": [3.5, 9.91, 2.43], "Sn80": [8.72, 3.0, 3.04], "Sn81": [0.16, 5.34, 9.41], "Sn82": [0.42, 9.03, 4.6], "Sn83": [2.56, 10.3, 7.49], "Sn84": [0.66, 1.23, 3.84], "Zn85": [7.7, 5.4, 5.32], "Zn86": [4.86, 2.05, 8.22], "Zn87": [1.83, 8.23, 10.15], "Zn88": [8.21, 1.94, 8.58], "Zn89": [8.4, 10.45, 3.55], "Zn90": [10.22, 6.28, 6.47], "Zn91": [2.9, 3.63, 10.24], "Zn92": [9.32, 8.44, 1.23], "Zn93": [9.17, 6.95, 3.56], "Zn94": [4.89, 4.78, 6.7], "Zn95": [0.6, 2.69, 0.96], "Zn96": [7.25, 1.08, 6.02], "Zn97": [5.64, 4.38, 3.31], "Zn98": [5.23, 9.6, 5.56], "Zn99": [7.25, 6.86, -0.06], "Zn100": [0.74, 10.53, 1.01], "Zn101": [2.76, 0.31, 10.47], "Zn102": [5.98, 1.25, 2.86], "Zn103": [1.1, 6.97, 1.72], "Zn104": [6.34, 7.88, 3.04], "Zn105": [5.85, 10.46, 8.57]}}, "gap_in_hse06_ev": 2.5, "gap_in_r2scan_ev": 1.29, "levels": [{"charges": "0/−1", "above_valence_edge_in_hse06_ev": null, "below_conduction_edge_in_hse06_ev": null, "notes_on_hse06": ["Here there is no value, as a carrier is spread over the cell at charge −1."]}, {"charges": "−1/−2", "above_valence_edge_in_hse06_ev": null, "below_conduction_edge_in_hse06_ev": null, "notes_on_hse06": ["Here there is no value, as a carrier is spread over the cell at charge −1 and −2."]}, {"charges": "0/−2", "above_valence_edge_in_hse06_ev": null, "below_conduction_edge_in_hse06_ev": null, "notes_on_hse06": ["Here there is no value, as a carrier is spread over the cell at charge −2."]}], "states_in_hse06": [{"charge": "0", "unpaired_electrons": 0, "lowest_of_the_charges_tried_at_fermi_levels": "throughout the gap", "unpaired_electrons_tried_in_either_method": [0], "starts": {"HSE06": 1, "r²SCAN": 1}, "largest_force_ev_per_angstrom": 0.01}, {"charge": "−1", "unpaired_electrons": 1, "carriers": "some spread over the cell", "atoms_with_most_spin": [{"atom": "Sn78", "spin": 0.05, "bonds": "O at 1.99, O at 2.01, O at 2.02, O at 2.08, O at 2.10 Å"}], "unpaired_electrons_tried_in_either_method": [1], "starts": {"HSE06": 6, "r²SCAN": 10}, "largest_force_ev_per_angstrom": 0.011}, {"charge": "−2", "unpaired_electrons": 0, "carriers": "some spread over the cell", "unpaired_electrons_tried_in_either_method": [0], "starts": {"HSE06": 1, "r²SCAN": 25}, "largest_force_ev_per_angstrom": 0.011}]}